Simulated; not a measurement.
{"formula": "K4SrPu3O12", "space_group": "R-3", "property": "relaxed structure and formation energy", "method": {"name": "r²SCAN+U (U = 1 eV on Pu)", "program": "dft", "known_error": "On 18 oxides and halides of Np and Pu in our tests, each left out of the fit of its elements' energies, it missed measured formation enthalpies by 0.04 eV per atom on average, but, partly against estimated enthalpies, it put some halides 0.05 to 0.27 too low."}, "notes": ["A learned potential took the relaxation's first steps, and DFT finished it. No distortion of lower symmetry was looked for, except any that an order of spins or orbitals brings, so the crystal may be unstable against one.", "The values with spin–orbit coupling rest on a further run, with no atom moved and the spins started along c. All the others leave it out.", "The hull is built from a list of measured and predicted phases of these elements, in the same method. Most of those were relaxed by a learned potential and then loosely by DFT, which in a few left the potential's cell as it was.", "The energies of the metals with a U, and of O₂, F₂ and Cl₂, each have a shift that is fitted to measured formation enthalpies.", "The density takes Pu's mass number as 244.", "A label such as K1 counts that element's sites, in the structure's order.", "The formation energy is relative to bcc K, fcc Sr (ferromagnetic in r²SCAN, unlike the real metal; the moments lower that metal by about 8 meV per Sr atom), Pu's fitted energy and O₂'s fitted energy.", "The moments on plutonium are the spins alone, without the orbital moment, which opposes the spin and is usually as large or larger. The real moments on plutonium, and their order, may be quite different, or they may vanish.", "Plutonium has no stable isotope, so this crystal is radioactive.", "The formation energy isn't corrected for spin–orbit coupling.", "In our tests on NpO₂ and PuO₂, the gap in r²SCAN+U was 0.9 to 1.4 eV too narrow (against the measured gaps in McCleskey et al., J. Appl. Phys. 113, 013515, 2013).", "r²SCAN+U can choose the wrong magnetic order, or give one to a crystal that really has none."], "caution": "Some of these results are doubtful; see the notes after them.", "structure": {"cell": {"a": 12.185, "c": 7.444}, "sites": [["K", "3a", 0, 0, 0], ["K", "9e", 0.5, 0, 0], ["Sr", "3b", 0, 0, 0.5], ["Pu", "9d", 0.5, 0, 0.5], ["O", "18f", 0.0137, 0.2567, 0.0161], ["O", "18f", 0.0783, 0.186, 0.6893]], "relaxed_in": "r²SCAN+U (U = 1 eV on Pu)", "before_relaxation": {"source": "a calculated one from the Alexandria database", "space_group": "Im-3m", "cell": {"a": 8.693}, "sites": [["K", "8c", 0.25, 0.25, 0.25], ["Sr", "2a", 0, 0, 0], ["Pu", "6b", 0, 0.5, 0.5], ["O", "12d", 0.25, 0, 0.5], ["O", "12e", 0.2793, 0, 0]]}}, "values": {"formation_energy_eV_per_atom": -2.615, "energy_above_hull_meV_per_atom": 3, "band_gap_eV": 1.0, "gap_is_direct": false, "least_direct_gap_eV": 1.19, "density_g_per_cm3": 6.08, "volume_Å3_per_atom": 15.95, "magnetic_order": "ferromagnetic", "kind_of_order_is_decided_in_this_method": true, "net_moment_μB_per_formula_unit": 6.0, "band_gap_with_spin_orbit_eV": 1.07, "dimensions_of_bonding": 3, "is_polar": false, "nearest_neighbours_Å": {"Pu–O": 1.9, "Sr–O": 2.42, "K–O": 2.86}, "neighbours": {"K1": "12 O (6 at 3.04 and 6 at 3.05 Å) [KO₁₂ cuboctahedron]", "K2": "12 O at 2.86 to 3.24 Å [KO₁₂ cuboctahedron]", "Sr": "6 O at 2.42 Å [SrO₆ octahedron]", "Pu": "6 O (2 at 1.90, 2 at 2.11 and 2 at 2.21 Å) [PuO₆ octahedron, uneven bonds]", "O1": "2 Pu at 2.11 and 2.21 Å (170° apart) and 4 K (1 at 2.86, 2 at 3.05 and 1 at 3.22 Å)", "O2": "1 Pu at 1.90 Å, 1 Sr at 2.42 Å and 4 K at 2.88 to 3.24 Å"}, "shortest_distances_of_other_pairs_Å": {"K–Sr": 3.72, "K–Pu": 3.72}, "lowest_mixture_of_other_formulas": [{"formula": "K2PuO4", "space_group": "I4/mmm", "share_of_atoms": 0.607, "formation_energy_eV_per_atom": -2.456, "structure_is_from": "the Materials Project"}, {"formula": "Sr5Pu5O18", "space_group": "P-1", "share_of_atoms": 0.28, "formation_energy_eV_per_atom": -3.198, "structure_is_by_analogy": true}, {"formula": "K2Pu2O7", "space_group": "P-1", "share_of_atoms": 0.073, "formation_energy_eV_per_atom": -2.598, "structure_is_by_analogy": true}, {"formula": "KO2", "space_group": "Immm", "share_of_atoms": 0.04, "formation_energy_eV_per_atom": -1.043, "structure_is_by_analogy": true}], "energy_above_that_mixture_meV_per_atom": 3}, "notes_on_the_results": {"notes": ["The crystal's relaxation began in space group Im-3m with 20 atoms in the primitive cell, and didn't keep that symmetry.", "Through its 6 O, Sr shares corners with 6 Pu. Through its 6 O, Pu shares corners with 2 Sr and 4 Pu (Pu–O–Pu 170°). That count leaves out K.", "Another structure of this formula, one built by analogy with a form of K₄SrU₃O₁₂, in space group Im-3m, lies 1 meV per atom above the crystal, which counts as a tie, and has nearly the same volume.", "Occupations of the f shells' natural orbitals, out of 1 for each spin, with U = 1 eV on Pu: Pu, majority 0.99, 0.97, 0.58, 0.38, 0.27, 0.24, 0.22 and minority 0.40, 0.24, 0.21, 0.15, 0.14, 0.08, 0.00. These 5f orbitals are found without spin–orbit coupling, which would mix them, so the real states are combinations of them.", "The electrons with a U may settle in several states, and this is the lowest that a search found in this cell. The orbitals with a U have less symmetry than the starting structure, and the atoms were free to follow. An order of f orbitals can distort a crystal far more here than it really does.", "The band gap is indirect, from a point near k = (1, 0, 0.22) to the zone-boundary point k = (0, 1, 0.5). Both edges of the gap belong to the majority spin. The least direct gap within one spin lies at a point near k = (0.67, 0.33, 0.33). Here k is in the reciprocal axes of the conventional cell."]}, "run_times": {"relaxation_and_ground_state": ["The learned potential PET-OMat, first guess at the structure, which DFT may not use (20 atoms): 10 s on 4 vCPUs (AMD EPYC).", "r²SCAN+U single point, 7 runs (20 atoms): from 16 s to 95 s (both of those: 3×3×3 k-mesh, spin-polarised) on 4 vCPUs, summing to 5.0 min.", "r²SCAN+U single point, 10 runs (spin-polarised): from 11 s (20 atoms, 3×3×3 k-mesh) to 3.0 min (40 atoms, 32 k-points, light settings) on 16 vCPUs, summing to 9.8 min.", "r²SCAN+U search for the lowest filling of the orbitals, 3 runs (20 atoms, 2×2×2 k-mesh, spin-polarised, light settings): 37 s to 5.4 min each on 4 vCPUs, summing to 7.1 min.", "r²SCAN+U relaxation, 3 runs (spin-polarised): from 1.7 min (20 atoms, 3×3×3 k-mesh, 5 steps) to 17 min (40 atoms, 80 k-points, 9 steps) on 16 vCPUs (AMD EPYC), summing to 21 min.", "r²SCAN+U single point with band energies, 4 runs (20 atoms, spin-polarised): from 11 s (3×3×3 k-mesh, bands at 15 k-points) to 85 s (160 k-points, bands at 58 k-points) on 16 vCPUs, summing to 2.7 min.", "r²SCAN+U+SOC single point with band energies (20 atoms, 3×3×3 k-mesh, bands at 15 k-points): 88 s on 16 vCPUs (AMD EPYC).", "Together these used 10 vCPU-hours."]}}